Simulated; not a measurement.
{"formula": "K3P", "space_group": "P6_3/mmc", "property": "electric field gradients and quadrupole couplings", "method": {"name": "r²SCAN+rVV10", "program": "dft", "known_error": "In our tests on 74 crystals, 83 quadrupole couplings of various elements lay typically 10% from the measured ones, and within 25% four times in five, though small ones can be far off."}, "notes": ["The gradients are for atoms at rest. Vzz is the tensor's principal value of largest size. A coupling is the size of eQVzz/h, for the isotope's tabulated quadrupole moment Q (Stone, IAEA, INDC(NDS)-0833, 2021). A site's number counts its element's sites in the structure's order."], "caution": "The crystal's structure or ground state is in some doubt; see the notes after the results.", "structure": {"cell": {"a": 5.636, "c": 9.96}, "sites": [["K", "2b", 0, 0, 0.25], ["K", "4f", "1/3", "2/3", 0.5814], ["P", "2c", "1/3", "2/3", 0.25]], "relaxed_in": "r²SCAN+rVV10", "starting_structure": "a calculated one from the Materials Project"}, "values": {"sites": {"K1": {"Vzz_1e21_V_per_m2": 4.77, "asymmetry": 0.0, "Vzz_axis": "along c", "isotope": "39K", "quadrupole_coupling_size_MHz": 6.95, "highest_NQR_line_MHz": 3.48}, "K2": {"Vzz_1e21_V_per_m2": -1.6, "asymmetry": 0.0, "Vzz_axis": "along c (along its bonds to K and P)", "isotope": "39K", "quadrupole_coupling_size_MHz": 2.33, "highest_NQR_line_MHz": 1.16}, "P": {"Vzz_1e21_V_per_m2": 0.83, "asymmetry": 0.0}}}, "ground_state": {"method": "r²SCAN+rVV10", "program": "dft", "energy_above_hull_meV_per_atom": 0, "magnetic_order": "none"}, "notes_on_the_results": {"notes": ["The remaining notes are on the crystal's structure and ground state.", "At its size, the gap in r²SCAN+rVV10 is typically 20 to 40% too narrow, by our tests, and can be under half the real one."]}, "run_times": {"this_property": ["r²SCAN+rVV10 single point with electric field gradients (8 atoms, 196 k-points): 10 s on 4 vCPUs (AMD EPYC)."]}}